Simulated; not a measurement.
{"material": "amorphous SiO₂/largely crystalline HfO₂ with an oxide layer of 50% Lu and 50% Sc", "family": "dipole layers between amorphous silica and largely crystalline hafnia", "design": {"dopant": "Sc", "codopant": "Lu", "share": 50}, "added_cations_1e14_per_cm2": {"Lu": 3.63, "Sc": 3.63}, "method": "Learned potentials made this structure. NEP89 quenched the two films, and PET-MAD relaxed them, and then, with every mass set to 25 u, melted the middle of the stack at 5000 K, held it at 3200 K for 4.5 ps, cooled it to 1400 K in 9 ps and then to 100 K, and relaxed it. r²SCAN in our DFT code at 500 eV (PAW, Γ point, dipole correction) then relaxed it for up to 12 steps, towards 0.12 eV/Å. Atoms tagged 0 stayed where the potentials put them, and those tagged 2 moved as one body. The undoped stacks' and crystalline oxides' values were calculated beforehand in our DFT code, with the same PAW files. A threshold shift is the vacuum step of a blank, which is the same stack with a layer of HfO₂, less this stack's.", "check_against_measurements": {"summary": "This method missed its check against measured shifts twice. At first, against the stack with no layer, only three of La, Al, Y, Mg and Sc had the right sign, where four were asked. The blank was brought in after that, and Ti, Ta, Sr and three lanthanides were tried, the last with Y standing in for them in the melt. Differences between layers were then 0.32 V off (root mean square), where 0.25 was allowed and predicting no change gives 0.44. Against the blank, ten of the 11 shifts were too negative, and two of the three measured as positive weren't reproduced. The most negative shift was about twice the largest reported for it, and for the four new elements with negative measured shifts, differences were no better than predicting none. So the check supports a large change's direction, and not its size. Most measured doses are unknown, and two values are inferred from abstracts. The other elements, and the gap, thickness and energy, are unchecked.", "properties": {"threshold shift": {"bar": "missed, with differences between layers 0.32 V off, where 0.25 was allowed and predicting no change gives 0.44, and two of three measured positive shifts not reproduced", "least_change_taken_as_resolved": "0.75 V"}}}, "limits": "There is no silicon channel, gate metal or fixed charge, and the layer was put at the interface by hand. The potentials have no explicit long-range electrostatics. PET-MAD's energies favour large dipoles more than r²SCAN's do, so it probably exaggerates differences between layers. The slab's free faces can set its gap. The melt's height is fixed by an assumed volume for each oxide, which the added thickness mostly repeats.", "zero_of_the_shifts": "The blank only adds HfO₂ to HfO₂, which should shift nothing, yet its vacuum step lies 0.26 ± 0.05 V from that of the stack with no layer, for an unknown cause. So the zero of these shifts is unsure by about that much, and those from the blank were mostly more negative than the measured ones. This layer's mean shift is negative from the blank and positive from the stack with no layer, so the calculation doesn't show which way it moves a threshold.", "cells": 128, "threshold_shift_V": {"mean": -0.151, "standard_error": 0.079}, "added_thickness_angstrom": {"mean": 2.299, "standard_error": 0.023}, "slab_gap_r2SCAN_plus_HSE06_opening_eV": {"mean": 4.884, "standard_error": 0.049}, "energy_per_cation_from_crystalline_oxide_eV": {"mean": 0.236, "standard_error": 0.032}, "single_cells_shifts_V": [0.79, -0.68, -0.4, -1.64, -1.29, 0.38, 0.43, -1.48, -1.83, 1.48, -0.8, -1.65, -0.7, -0.58, 0.73, 0.46, 0.43, -0.17, -0.2, 0.29, -0.19, -0.32, -1.2, 2.41, 0.62, -0.19, 0.48, -0.28, 0.85, 0.55, 0.66, -2.2, -0.54, 1.2, 0.62, -1.26, -0.37, -1.86, 0.45, -0.04, -0.56, -0.64, -1.13, -0.19, -0.26, 1.4, 0.19, -1.89, 0.81, -0.71, -0.4, -1.52, 0.27, 0.64, 0.52, 1.52, -0.52, 0.22, -0.04, 0.23, 0.28, -0.03, -0.06, -1.28, -0.76, -0.74, 0.44, -0.06, -1.09, -1.1, 0.26, 2.26, 0.68, 0.45, -0.74, -2.07, -1.73, -0.97, -1.35, 1.31, -0.03, 0.51, 0.26, -2.1, -0.51, 0.31, -1.18, -0.01, 0.21, -0.66, 0.21, 1.12, -0.78, -0.09, 0.28, 0.7, -0.55, 0.46, 0.16, -1.07, -0.37, -0.19, 0.43, 1.8, -0.73, 0.62, 0.55, 0.95, 0.17, -0.68, 0.6, -0.51, -0.78, -0.19, -0.15, 0.93, -0.6, -1.06, -0.18, -1.07, -0.37, 0.26, 0.2, -0.96, -0.37, -0.52, 1.17, -0.13], "report": "Means over 128 cells, each ± its standard error. Learned potentials melted, quenched and relaxed them, and r²SCAN relaxed their middles further.\nThreshold shift from the blank: −0.15 ± 0.08 V. Single cells scatter by 0.89 V, with quartiles of −0.72, −0.16 and +0.45 V.\nThat is a dipole of −0.06 ± 0.03 D for each added cation, counted positive where the hafnia's side is positive.\nFrom the stack with no layer, the shift would be +0.11 ± 0.08 V. The check against measurements didn't settle which zero is better. The two zeros give opposite signs here.\nFormal ionic charges on the same atoms, with no electronic screening, would give −0.02 ± 0.32 V from the blank.\nIn 4 of the cells, HSE06 at fixed atoms moves the shift by −0.03 ± 0.02 V. That isn't included.\nNo measured shift was compared for Lu.\nMeasured with Sc alone, in other stacks: −0.05 V for a whole film of its oxide, with fixed charge taken out (Adachi et al., ECS Transactions 11(4), 157, 2007).\nLu: effective coordination number 5.1, with Lu–O bonds of 2.20 Å. Of its oxygens, 48% also bind Si and 55% Hf. Its depths have a standard deviation of 2.0 Å.\nSc: effective coordination number 4.8, with Sc–O bonds of 2.07 Å. Of its oxygens, 43% also bind Si and 59% Hf. Its depths have a standard deviation of 1.9 Å.\nAgainst the stack with no layer, Si–O–Si bridges change by −3.3 ± 0.2 a cell, and oxygens on just one Si by +6.8 ± 0.4. Against the blank, whose HfO₂ itself opens about two bridges, they change by −1.3 ± 0.2 and +2.7 ± 0.4.\nThickness added to the stack with no layer: +2.30 ± 0.02 Å. The melt was held 2.36 Å taller, by an assumed 32.5 Å³ for each added cation with its oxygen, so this thickness mostly repeats an input.\nGap of the whole slab: 4.88 ± 0.05 eV, against 5.09 in the blank. It is r²SCAN's mean of 3.82 eV, plus the 1.07 eV that HSE06 adds in 4 of the cells.\nIn r²SCAN the highest filled state lies 92% on O, with 23% in the two unmelted outer layers. In r²SCAN the lowest empty state lies 41% on Hf, 41% on O, 13% on Sc, with 54% in the two unmelted outer layers. A state's shares are as our DFT code divides it among the atoms, and another division would give other shares.\nEnergy to take in a cation from Lu₂O₃ (space group 206, relaxed in r²SCAN in VASP) and Sc₂O₃ (space group 206, relaxed in r²SCAN in VASP): +0.24 ± 0.03 eV. It includes what the fast quench leaves in the glass.\nr²SCAN's root mean square force on the melted atoms was 0.19 eV/Å before it relaxed them. The largest force left in a cell has a median of 0.10 eV/Å, and is at most 2.65.", "run_times": ["melt and quench of 2 cells with the learned potential PET-MAD, 64 runs (164 atoms): 2,068 to 5,318 s each on 4 vCPUs (AMD EPYC, Intel Xeon).", "r²SCAN relaxation in our DFT code, 128 runs (164 atoms): 130 to 958 s each on 16 vCPUs (AMD EPYC, Intel Xeon).", "HSE06 single point in our DFT code, 4 runs (164 atoms): 495 to 709 s each on 16 vCPUs (AMD EPYC)."]}